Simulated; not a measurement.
{"formula": "CuGaIBr3", "space_group": "P1", "property": "spin–orbit splittings at the band edges", "method": {"name": "r²SCAN with spin–orbit coupling", "program": "dft", "known_error": "In our tests on 11 semiconductors with no atom heavier than tellurium, r²SCAN's split-off energies were typically 5% under the measured ones (in Carrier and Wei, arXiv:cond-mat/0403409), while its gaps are usually too narrow, and its spin splittings have had only one test against measurement (Sakano et al., arXiv:1205.3005)."}, "notes": ["The bands, and so the gap, were made self-consistent with spin–orbit coupling, with no atom moved.", "The remaining notes are on the crystal's structure and ground state.", "r²SCAN binds monovalent Cu in halides too weakly against divalent Cu and the metal, by 0.3 to 0.5 eV for each Cu atom in our tests against measurement. So it makes the real CuCl, CuBr and CuI unstable, and halides with less Cu too stable.", "r²SCAN+rVV10 puts Cu's and Ag's filled d levels too high, so such a compound's gap is typically 1 to 2 eV too narrow, and can close."], "structure": {"cell": {"a": 5.716, "b": 5.79, "c": 6.689, "alpha": 66.25, "beta": 65.27, "gamma": 90.48}, "sites": [["Cu", "1a", 0, 0, 0], ["Ga", "1a", 0.743, 0.2395, 0.505], ["I", "1a", 0.1403, 0.6149, 0.2464], ["Br", "1a", 0.383, 0.3592, 0.7544], ["Br", "1a", 0.6235, 0.1241, 0.2543], ["Br", "1a", 0.8565, 0.8813, 0.7505]], "relaxed_in": "r²SCAN+rVV10", "starting_structure": "a calculated one from the Open Quantum Materials Database"}, "values": {"r²SCAN_gap_without_the_coupling_eV": 2.13, "r²SCAN_gap_with_the_coupling_eV": 2.09, "valence_top_at": "Γ", "conduction_bottom_at": "Γ", "valence_split_off_energy_eV": 0.11, "valence_spin_splitting_meV": 0, "valence_spin_splitting_coefficient_α_eV_Å": 0.07, "conduction_spin_splitting_meV": 5, "conduction_spin_splitting_coefficient_α_eV_Å": 0.21}, "ground_state": {"method": "r²SCAN+rVV10", "program": "dft", "energy_above_hull_meV_per_atom": 4, "magnetic_order": "none"}, "notes_on_the_results": {"notes": ["Without the coupling, the valence edge at Γ has three levels within 98 meV. With it, the second pair of levels there lies 83 meV lower than the first, and the third 168 meV lower. That fits one threefold level which the crystal field has split, with a split-off energy of 107 meV, though the levels' orbitals weren't examined.", "Without the coupling, the conduction edge isn't a threefold level that lies clear of the other bands, so it gets no split-off energy.", "Spins at the valence edge: the band's two branches lie within 1 meV of each other. Near Γ they part by 2αk, with a linear coefficient α of 0.07 eV Å roughly along [2 −3 0], 0.06 roughly along [2 2 −3], and next to nothing at right angles to both. The spins mix Rashba's pattern with a radial one. Their component along any one axis makes up at most 71% of their squared length, with each direction of k weighted by its splitting squared. But the spin–orbit field that splits the branches keeps less to one axis than the spins do, since they follow it more fully along some axes than along others. The field's share, which is the largest α² over the sum of α² along α's three principal axes, is 58%, and counts as the overall share. Rashba's pattern makes up 53% of the spins' squared length, with the same weights.", "Spins at the conduction edge: the band's two branches lie 5.0 meV apart. The edge lies 0.013 Å⁻¹ from Γ, where time reversal makes them meet, and under 1 meV lower than the band there. Near Γ they part by 2αk, with a linear coefficient α of 0.21 eV Å roughly along [1 0 −3], 0.13 roughly along [1 −3 1], and next to nothing at right angles to both. The spins circle round the point at right angles to k, in Rashba's pattern. Their component along any one axis makes up at most 72% of their squared length, with each direction of k weighted by its splitting squared. Rashba's pattern makes up 90% of the spins' squared length, with the same weights."]}, "run_times": {"this_property": ["r²SCAN single point, 2 runs (6 atoms): 14 s (4×4×4 k-mesh) and 67 s (280 k-points) on 4 vCPUs (Intel Xeon).", "r²SCAN single point with band energies (6 atoms, 4×4×4 k-mesh, bands at 196 k-points): 8 s on 16 vCPUs (AMD EPYC).", "r²SCAN single point with band energies (6 atoms, 4×4×4 k-mesh, bands at 7 k-points): 13 s on 4 vCPUs (Intel Xeon).", "r²SCAN+SOC single point with band energies (6 atoms, 4×4×4 k-mesh, with a search for the band edges over many further k-points): 14 s on 16 vCPUs (AMD EPYC).", "Together these used 12 vCPU-minutes."]}}